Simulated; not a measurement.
{"formula": "C16H20CoMo6N6O22", "space_group": "P-1", "property": "electric field gradients and quadrupole couplings", "method": {"name": "r²SCAN+rVV10", "program": "dft", "known_error": "In our tests on 74 crystals, none a known magnet or with a U, 83 quadrupole couplings lay typically 10% from the measured ones, but small ones can be far off, and in four salts with nearly degenerate d orbitals Fe's Mössbauer splittings were mostly 1.6 to 3 times too large."}, "notes": ["The gradients are for atoms at rest. Vzz is the tensor's principal value of largest size. A coupling is the size of eQVzz/h, for the isotope's tabulated quadrupole moment Q (Stone, IAEA, INDC(NDS)-0833, 2021). A site's number counts its element's sites in the structure's order.", "The gradients are those of the magnetic state, whose order, uneven filling of the orbitals or slight distortion can give a site a gradient or an asymmetry that the structure's symmetry forbids. Where it makes a site's atoms differ, the largest is given. An NQR line leaves out the hyperfine field of that order, which would split it.", "Our tests had no ²H, and no ¹⁴N in a molecule. Where water or a CH₃, NH₃ or NH₄ group turns, a measured coupling is an average, and can be far smaller.", "The remaining notes are on the crystal's structure and ground state.", "Without a U, the gap in r²SCAN+rVV10 of a compound with moments on an open d shell can be several times too narrow.", "r²SCAN+rVV10 can choose the wrong magnetic order, or give one to a crystal that really has none."], "caution": "Some of these results are doubtful; see the notes after them.", "structure": {"cell": {"a": 7.59, "b": 9.994, "c": 10.152, "alpha": 106.77, "beta": 92.26, "gamma": 99.19}, "sites": [["Co", "1a", 0, 0, 0], ["Mo", "2i", -0.004, 0.0954, 0.3803], ["Mo", "2i", 0.3043, 0.1949, 0.6433], ["Mo", "2i", 0.5059, 0.9257, 0.642], ["C", "2i", 0.1603, 0.7199, 0.8872], ["C", "2i", 0.1685, 0.6069, 0.3022], ["C", "2i", 0.1851, 0.6418, 0.0689], ["C", "2i", 0.2195, 0.6133, 0.9306], ["C", "2i", 0.2152, 0.5373, 0.3932], ["C", "2i", 0.2245, 0.5698, 0.1685], ["C", "2i", 0.3243, 0.4603, 0.1316], ["C", "2i", 0.3704, 0.3965, 0.2277], ["O", "2i", -0.0018, 0.728, 0.5912], ["O", "2i", 0.0109, 0.0301, 0.2029], ["O", "2i", 0.0468, 0.1264, 0.5974], ["O", "2i", 0.2537, 0.96, 0.6198], ["O", "2i", 0.2586, 0.0882, 0.4101], ["O", "2i", 0.2613, 0.1009, 0.0154], ["O", "2i", 0.3173, 0.2371, 0.821], ["O", "2i", 0.3336, 0.3546, 0.6074], ["O", "2i", 0.4249, 0.7513, 0.6255], ["O", "2i", 0.4508, 0.9953, 0.1832], ["O", "2i", 0.4808, 0.8736, 0.4043], ["N", "2i", 0.0929, 0.8082, 0.9904], ["N", "2i", 0.1074, 0.7587, 0.0989], ["N", "2i", 0.3162, 0.4365, 0.355], ["H", "2i", 0.0697, 0.8143, 0.1907], ["H", "2i", 0.09, 0.6897, 0.3372], ["H", "2i", 0.1617, 0.7362, 0.7867], ["H", "2i", 0.1759, 0.5604, 0.4972], ["H", "2i", 0.2759, 0.5257, 0.8692], ["H", "2i", 0.3039, 0.1364, 0.9398], ["H", "2i", 0.351, 0.0564, 0.0497], ["H", "2i", 0.3497, 0.3884, 0.4269], ["H", "2i", 0.3658, 0.4237, 0.0285], ["H", "2i", 0.4507, 0.3144, 0.2078]], "relaxed_in": "r²SCAN+rVV10", "starting_structure": "a measured one from the Crystallography Open Database"}, "values": {"sites": {"Co": {"Vzz_1e21_V_per_m2": -10.7, "asymmetry": 0.93, "Vzz_axis": "at 42° to its shortest bond (to O)", "isotope": "59Co", "quadrupole_coupling_size_MHz": 109, "highest_NQR_line_MHz": 21.1}, "Mo1": {"Vzz_1e21_V_per_m2": -6.15, "asymmetry": 0.39, "isotope": "95Mo", "quadrupole_coupling_size_MHz": 3.27, "highest_NQR_line_MHz": 0.954}, "Mo2": {"Vzz_1e21_V_per_m2": 6.25, "asymmetry": 0.13, "isotope": "95Mo", "quadrupole_coupling_size_MHz": 3.33, "highest_NQR_line_MHz": 0.994}, "Mo3": {"Vzz_1e21_V_per_m2": -6.46, "asymmetry": 0.5, "isotope": "95Mo", "quadrupole_coupling_size_MHz": 3.44, "highest_NQR_line_MHz": 0.987}, "C1": {"Vzz_1e21_V_per_m2": -2.46, "asymmetry": 0.71}, "C2": {"Vzz_1e21_V_per_m2": 2.81, "asymmetry": 0.3}, "C3": {"Vzz_1e21_V_per_m2": -2.15, "asymmetry": 0.16}, "C4": {"Vzz_1e21_V_per_m2": 1.74, "asymmetry": 0.38}, "C5": {"Vzz_1e21_V_per_m2": -3.66, "asymmetry": 0.82}, "C6": {"Vzz_1e21_V_per_m2": 3.56, "asymmetry": 0.35}, "C7": {"Vzz_1e21_V_per_m2": 2.7, "asymmetry": 0.21}, "C8": {"Vzz_1e21_V_per_m2": -3.56, "asymmetry": 0.78}, "O1": {"Vzz_1e21_V_per_m2": 4.5, "asymmetry": 0.33, "isotope": "17O", "quadrupole_coupling_size_MHz": 2.78, "highest_NQR_line_MHz": 0.819}, "O2": {"Vzz_1e21_V_per_m2": 3.33, "asymmetry": 0.96, "isotope": "17O", "quadrupole_coupling_size_MHz": 2.06, "highest_NQR_line_MHz": 0.55}, "O3": {"Vzz_1e21_V_per_m2": -3.53, "asymmetry": 0.94, "isotope": "17O", "quadrupole_coupling_size_MHz": 2.18, "highest_NQR_line_MHz": 0.583}, "O4": {"Vzz_1e21_V_per_m2": 5.23, "asymmetry": 0.11, "isotope": "17O", "quadrupole_coupling_size_MHz": 3.24, "highest_NQR_line_MHz": 0.969}, "O5": {"Vzz_1e21_V_per_m2": 5.44, "asymmetry": 0.2, "isotope": "17O", "quadrupole_coupling_size_MHz": 3.37, "highest_NQR_line_MHz": 1.0}, "O6": {"Vzz_1e21_V_per_m2": -13.7, "asymmetry": 0.7, "isotope": "17O", "quadrupole_coupling_size_MHz": 8.49, "highest_NQR_line_MHz": 2.36}, "O7": {"Vzz_1e21_V_per_m2": 2.9, "asymmetry": 0.24, "isotope": "17O", "quadrupole_coupling_size_MHz": 1.8, "highest_NQR_line_MHz": 0.533}, "O8": {"Vzz_1e21_V_per_m2": 3.01, "asymmetry": 0.17, "isotope": "17O", "quadrupole_coupling_size_MHz": 1.86, "highest_NQR_line_MHz": 0.555}, "O9": {"Vzz_1e21_V_per_m2": 4.33, "asymmetry": 0.38, "isotope": "17O", "quadrupole_coupling_size_MHz": 2.68, "highest_NQR_line_MHz": 0.783}, "O10": {"Vzz_1e21_V_per_m2": 4.6, "asymmetry": 0.28, "isotope": "17O", "quadrupole_coupling_size_MHz": 2.85, "highest_NQR_line_MHz": 0.842}, "O11": {"Vzz_1e21_V_per_m2": -3.36, "asymmetry": 0.95, "isotope": "17O", "quadrupole_coupling_size_MHz": 2.08, "highest_NQR_line_MHz": 0.555}, "N1": {"Vzz_1e21_V_per_m2": 7.34, "asymmetry": 0.91, "isotope": "14N", "quadrupole_coupling_size_MHz": 3.63, "highest_NQR_line_MHz": 3.55}, "N2": {"Vzz_1e21_V_per_m2": -6.33, "asymmetry": 0.79, "isotope": "14N", "quadrupole_coupling_size_MHz": 3.13, "highest_NQR_line_MHz": 2.96}, "N3": {"Vzz_1e21_V_per_m2": 1.89, "asymmetry": 0.82, "isotope": "14N", "quadrupole_coupling_size_MHz": 0.933, "highest_NQR_line_MHz": 0.89}, "H1": {"Vzz_1e21_V_per_m2": 3.33, "asymmetry": 0.16, "isotope": "2H", "quadrupole_coupling_size_MHz": 0.23, "highest_NQR_line_MHz": 0.182}, "H2": {"Vzz_1e21_V_per_m2": 2.72, "asymmetry": 0.09, "isotope": "2H", "quadrupole_coupling_size_MHz": 0.188, "highest_NQR_line_MHz": 0.145}, "H3": {"Vzz_1e21_V_per_m2": 2.87, "asymmetry": 0.08, "isotope": "2H", "quadrupole_coupling_size_MHz": 0.198, "highest_NQR_line_MHz": 0.153}, "H4": {"Vzz_1e21_V_per_m2": 2.82, "asymmetry": 0.07, "isotope": "2H", "quadrupole_coupling_size_MHz": 0.195, "highest_NQR_line_MHz": 0.15}, "H5": {"Vzz_1e21_V_per_m2": 2.93, "asymmetry": 0.06, "isotope": "2H", "quadrupole_coupling_size_MHz": 0.202, "highest_NQR_line_MHz": 0.155}, "H6": {"Vzz_1e21_V_per_m2": 3.47, "asymmetry": 0.11, "isotope": "2H", "quadrupole_coupling_size_MHz": 0.24, "highest_NQR_line_MHz": 0.187}, "H7": {"Vzz_1e21_V_per_m2": 3.69, "asymmetry": 0.11, "isotope": "2H", "quadrupole_coupling_size_MHz": 0.255, "highest_NQR_line_MHz": 0.198}, "H8": {"Vzz_1e21_V_per_m2": 2.91, "asymmetry": 0.12, "isotope": "2H", "quadrupole_coupling_size_MHz": 0.201, "highest_NQR_line_MHz": 0.157}, "H9": {"Vzz_1e21_V_per_m2": 2.79, "asymmetry": 0.08, "isotope": "2H", "quadrupole_coupling_size_MHz": 0.193, "highest_NQR_line_MHz": 0.149}, "H10": {"Vzz_1e21_V_per_m2": 2.83, "asymmetry": 0.07, "isotope": "2H", "quadrupole_coupling_size_MHz": 0.195, "highest_NQR_line_MHz": 0.15}}}, "ground_state": {"method": "r²SCAN+rVV10", "program": "dft", "energy_above_hull_meV_per_atom": 151, "magnetic_order": "ferromagnetic", "kind_of_order_is_decided_in_this_method": false}, "notes_on_the_results": {"notes": ["By Löwdin's projections, Co's d orbitals hold 7.20 electrons, and dxy + dx²−y² − (dxz + dyz)/2 − dz² is −0.37, with z along the axis of Vzz. These counts move charge from anions to cations, so they compare only between sites with like neighbours, and to about 0.03 electron. A positive imbalance makes Vzz more positive, but uneven p orbitals, which aren't counted, often outweigh it.", "Where the asymmetry is near 1, Vzz's sign and axis say little.", "The remaining notes are on the crystal's structure and ground state.", "The magnetic order is undecided, since the lowest states are too close to rank with confidence. The spins lie 7.6 Å or more apart and hardly couple, so they would be paramagnetic at all but the lowest temperatures.", "The gap depends on the order: in r²SCAN+rVV10 and on the same k-points, another state, with opposed spins and no net moment, has a gap that is 0.06 eV wider."]}, "run_times": {"this_property": ["r²SCAN+rVV10 single point with electric field gradients (71 atoms, 72 k-points, spin-polarised): 4.8 min on 16 vCPUs (AMD EPYC).", "r²SCAN+rVV10 single point (71 atoms, 72 k-points, spin-polarised): 5.1 min on 16 vCPUs (AMD EPYC).", "Together these used 2.6 vCPU-hours."]}}